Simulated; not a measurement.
{"formula": "CaV4O10", "space_group": "Pmm2", "property": "relaxed structure and formation energy", "method": {"name": "r²SCAN+U (U = 1 eV on V)", "program": "dft", "known_error": "On oxides and halides with a U in our tests, it missed measured formation enthalpies by 0.03 eV per atom and volumes by 1% on average. Its competing phases and elements may have used any of our builds. Put on one zero, their energies agreed within 0.13 meV per atom in nine of ten, but about one magnetic run in fifty ended in another state."}, "notes": ["A learned potential took the relaxation's first steps, and DFT finished it. No distortion of lower symmetry was looked for, except any that an order of spins or orbitals brings, so the crystal may be unstable against one.", "The hull is built from a list of measured and predicted phases of these elements, in the same method. Most of those were relaxed by a learned potential and then loosely by DFT, which in a few left the potential's cell as it was.", "The energies of the metals with a U, and of O₂, F₂ and Cl₂, each have a shift that is fitted to measured formation enthalpies.", "A label such as V1 counts that element's sites, in the structure's order.", "The formation energy is relative to fcc Ca, V's fitted energy and O₂'s fitted energy.", "The relaxed crystal is itself among the listed phases, one from the Materials Project.", "Its gap is called direct or indirect in the zone of the magnetic cell, which is twice as large as the crystal's primitive cell and folds its bands.", "In our tests on six oxides and oxyhalides of Ti or V with one d electron, the gap in r²SCAN with a U was 0.1 to 0.7 eV too narrow in three, but about 0.8 too wide in the three whose measured gaps are only 0.1 to 0.2 eV.", "r²SCAN+U can choose the wrong magnetic order, or give one to a crystal that really has none.", "A U can give moments to a compound with one d electron that really has none, as it does the metal SrVO₃, and VO₂, whose ions really pair."], "caution": "Some of these results are doubtful; see the notes after them.", "structure": {"cell": {"a": 3.578, "b": 11.289, "c": 4.816}, "sites": [["Ca", "1a", 0, 0, 0], ["V", "2g", 0, 0.3492, 0.2222], ["V", "2h", 0.5, 0.1552, 0.462], ["O", "1b", 0, 0.5, 0.3279], ["O", "1c", 0.5, 0, 0.3097], ["O", "2g", 0, 0.1768, 0.3204], ["O", "2g", 0, 0.3504, 0.8956], ["O", "2h", 0.5, 0.1274, 0.7976], ["O", "2h", 0.5, 0.3217, 0.3344]], "relaxed_in": "r²SCAN+U (U = 1 eV on V)", "before_relaxation": {"source": "a calculated one from the Alexandria database", "space_group": "Pmm2", "cell": {"a": 3.63, "b": 11.484, "c": 5.017}, "sites": [["Ca", "1a", 0, 0, 0], ["V", "2g", 0, 0.3495, 0.2377], ["V", "2h", 0.5, 0.1536, 0.4604], ["O", "1b", 0, 0.5, 0.3436], ["O", "1c", 0.5, 0, 0.2985], ["O", "2g", 0, 0.1765, 0.3217], ["O", "2g", 0, 0.3531, 0.9171], ["O", "2h", 0.5, 0.1238, 0.7897], ["O", "2h", 0.5, 0.3212, 0.347]]}}, "values": {"formation_energy_eV_per_atom": -2.562, "energy_above_hull_meV_per_atom": 39, "band_gap_eV": 0.32, "gap_is_direct": false, "least_direct_gap_eV": 0.36, "density_g_per_cm3": 3.45, "volume_Å3_per_atom": 12.97, "magnetic_order": "antiferromagnetic", "kind_of_order_is_decided_in_this_method": true, "net_moment_μB_per_formula_unit": 0.0, "dimensions_of_bonding": 3, "is_polar": true, "nearest_neighbours_Å": {"V–O": 1.57, "Ca–O": 2.33}, "neighbours": {"Ca": "8 O (2 at 2.33, 4 at 2.49 and 2 at 2.52 Å)", "V1": "5 O (1 at 1.57 and 4 at 1.78 to 2.00 Å) [VO₅ square pyramid]", "V2": "5 O (1 at 1.65 and 4 at 1.90 to 1.98 Å) [VO₅ square pyramid]", "O1": "2 V at 1.78 Å (147° apart)", "O2": "2 V at 1.90 Å (135° apart) and 2 Ca at 2.33 Å", "O3": "3 V (2 at 1.93 and 1 at 2.00 Å) and 1 Ca at 2.52 Å", "O4": "1 V at 1.57 Å", "O5": "1 V at 1.65 Å and 2 Ca at 2.49 Å", "O6": "3 V (2 at 1.89 and 1 at 1.98 Å)"}, "shortest_distances_of_other_pairs_Å": {"V–V": 3.05, "Ca–V": 3.35, "Ca–Ca": 3.58}, "lowest_mixture_of_other_formulas": [{"formula": "CaV2O6", "space_group": "C2/m", "share_of_atoms": 0.6, "formation_energy_eV_per_atom": -2.692, "structure_is_from": "the Materials Project"}, {"formula": "VO2", "space_group": "P2_1/c", "share_of_atoms": 0.4, "formation_energy_eV_per_atom": -2.465, "structure_is_from": "our own calculations"}], "energy_above_that_mixture_meV_per_atom": 39}, "notes_on_the_results": {"notes": ["Through its 8 O, Ca shares faces with 2 Ca, edges with 4 V, and corners with 6 V. Through its 5 O, V1 shares edges with 2 V, and corners with 1 Ca and 3 V (V–O–V 142 to 147°). Through its 5 O, V2 shares edges with 2 Ca and 2 V, and corners with 2 Ca and 3 V (V–O–V 135 to 136°).", "Learned potentials relaxed some other structures of this formula and put them higher, and DFT didn't calculate them, so one may still be lower. The nearest is in space group Amm2, and is estimated to lie about 55 meV per atom higher.", "Occupations of the d shells' natural orbitals, out of 1 for each spin, with U = 1 eV on V: V1, 0.39, 0.33 × 3, 0.21 in both spins; V2, majority 0.98, 0.35, 0.28, 0.27, 0.25 and minority 0.30, 0.25, 0.23 × 2, 0.11.", "The electrons with a U may settle in several states, and this is the lowest that a search found in this cell."]}, "run_times": {"relaxation_and_ground_state": ["The learned potential PET-OMat, first guess at the structure, which DFT may not use (15 atoms): 12 s on 4 vCPUs (AMD EPYC).", "r²SCAN+U single point, 9 runs: from 14 s (15 atoms, 140 k-points, light settings) to 33 s (15 atoms, 160 k-points, spin-polarised, light settings) on 4 vCPUs, summing to 3.8 min.", "r²SCAN+U single point, 16 runs (spin-polarised): from 10 s (15 atoms, 180 k-points, light settings) to 91 s (30 atoms, 256 k-points) on 16 vCPUs, summing to 6.2 min.", "r²SCAN+U search for the lowest filling of the orbitals, 2 runs (spin-polarised, light settings): 27 s (30 atoms, 9 k-points) and 41 s (15 atoms, 18 k-points) on 4 vCPUs (AMD EPYC).", "r²SCAN+U relaxation, 3 runs: from 24 s (15 atoms, 216 k-points, 7 steps) to 45 s (15 atoms, 210 k-points, spin-polarised, 9 steps) on 16 vCPUs (AMD EPYC), summing to 1.8 min.", "r²SCAN+U single point with band energies, 2 runs (30 atoms, 256 k-points, spin-polarised): 76 s (bands at 16 k-points) and 1.8 min (bands at 74 k-points) on 16 vCPUs (AMD EPYC).", "Together these used 3.3 vCPU-hours."]}}